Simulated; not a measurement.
{"formula": "AgPuO3", "space_group": "Pnma", "property": "relaxed structure and formation energy", "method": {"name": "r²SCAN+U (U = 1 eV on Pu)", "program": "dft", "known_error": "On 18 oxides and halides of Np and Pu in our tests, each left out of the fit of its elements' energies, it missed measured formation enthalpies by 0.04 eV per atom on average, but, partly against estimated enthalpies, it put some halides 0.05 to 0.27 too low."}, "notes": ["The values with spin–orbit coupling rest on a further run, with no atom moved and the spins started along c. All the others leave it out.", "The hull is built from a list of measured and predicted phases of these elements, in the same method. Most of those were relaxed by a learned potential and then loosely by DFT, which in a few left the potential's cell as it was.", "The energies of the metals with a U, and of O₂, F₂ and Cl₂, each have a shift that is fitted to measured formation enthalpies.", "The density takes Pu's mass number as 244.", "A label such as O1 counts that element's sites, in the structure's order.", "The formation energy is relative to fcc Ag, Pu's fitted energy and O₂'s fitted energy.", "Our list of phases has no other structure of this formula, so none was compared.", "The moments on plutonium are the spins alone, without the orbital moment, which opposes the spin and is usually as large or larger. The real moments on plutonium, and their order, may be quite different, or they may vanish.", "Plutonium has no stable isotope, so this crystal is radioactive.", "The formation energy isn't corrected for spin–orbit coupling.", "In our tests on NpO₂ and PuO₂, the gap in r²SCAN+U was 0.9 to 1.4 eV too narrow (against the measured gaps in McCleskey et al., J. Appl. Phys. 113, 013515, 2013).", "r²SCAN+U can choose the wrong magnetic order, or give one to a crystal that really has none."], "caution": "Some of these results are doubtful; see the notes after them.", "values": {"formation_energy_eV_per_atom": -2.119, "energy_above_hull_meV_per_atom": 140, "band_gap_eV": 0.76, "gap_is_direct": true, "least_direct_gap_eV": 0.76, "density_g_per_cm3": 9.47, "volume_Å3_per_atom": 14.02, "magnetic_order": "ferromagnetic", "kind_of_order_is_decided_in_this_method": true, "net_moment_μB_per_formula_unit": 3.0, "band_gap_with_spin_orbit_eV": 0.67, "dimensions_of_bonding": 3, "is_polar": false, "nearest_neighbours_Å": {"Pu–O": 2.08, "Ag–O": 2.26}, "neighbours": {"Ag": "5 O (1 at 2.26, 2 at 2.50 and 2 at 2.53 Å) [distorted AgO₅ square pyramid; 1 more O at 3.03 Å]", "Pu": "6 O (2 at 2.08, 2 at 2.16 and 2 at 2.20 Å) [PuO₆ octahedron]", "O1": "2 Pu at 2.16 Å and 1 Ag at 2.26 Å", "O2": "2 Pu at 2.08 and 2.20 Å (151° apart) and 2 Ag at 2.50 and 2.53 Å"}, "shortest_distances_of_other_pairs_Å": {"Ag–Pu": 3.43}, "lowest_mixture_of_other_formulas": [{"formula": "PuO2", "space_group": "Fm-3m", "share_of_atoms": 0.6, "formation_energy_eV_per_atom": -3.613, "structure_is_from": "the Materials Project"}, {"formula": "AgO", "space_group": "P2_1/c", "share_of_atoms": 0.4, "formation_energy_eV_per_atom": -0.23, "structure_is_from": "the Materials Project"}], "energy_above_that_mixture_meV_per_atom": 140}, "structure": {"cell": {"a": 6.024, "b": 8.164, "c": 5.703}, "sites": [["Ag", "4c", 0.0022, 0.25, 0.4831], ["Pu", "4a", 0, 0, 0], ["O", "4c", 0.4879, 0.25, 0.6208], ["O", "8d", 0.2535, 0.5652, 0.7385]], "relaxed_in": "r²SCAN+U (U = 1 eV on Pu)", "before_relaxation": {"source": "a calculated one from the Open Quantum Materials Database", "space_group": "Pnma", "cell": {"a": 5.99, "b": 8.343, "c": 5.67}, "sites": [["Ag", "4c", 0.0465, 0.25, 0.49], ["Pu", "4a", 0, 0, 0], ["O", "4c", 0.4709, 0.25, 0.6116], ["O", "8d", 0.18, 0.5574, 0.7058]]}}, "notes_on_the_results": {"notes": ["DFT reaches this structure both by itself and after a learned potential has taken the relaxation's first steps. No distortion of lower symmetry was looked for, except any that an order of spins or orbitals brings, so the crystal may be unstable against one.", "The crystal's relaxation moved far from the starting structure.", "Through its 5 O, Ag shares edges with 2 Ag and 2 Pu, and corners with 6 Pu. Through its 6 O, Pu shares edges with 2 Ag, and corners with 6 Ag and 6 Pu (Pu–O–Pu 142 to 151°).", "The gap depends on the magnetic order: on the k-points of the final runs in r²SCAN+U, an order with opposed spins at +7.9 meV per Pu has a gap about 0.3 eV wider than the given order's.", "Occupations of the f shells' natural orbitals, out of 1 for each spin, with U = 1 eV on Pu: Pu, majority 0.99, 0.98 × 2, 0.37, 0.33, 0.27, 0.08 and minority 0.22, 0.18, 0.17, 0.09, 0.07, 0.06, 0.01. These 5f orbitals are found without spin–orbit coupling, which would mix them, so the real states are combinations of them.", "The electrons with a U may settle in several states, and this is the lowest that a search found in this cell. An order of f orbitals can distort a crystal far more here than it really does.", "The band gap is direct, at Γ. Both edges of the gap belong to the majority spin."]}, "run_times": {"relaxation_and_ground_state": ["The learned potential PET-OMat, first guess at the structure, which DFT may not use (20 atoms): 9 s on 4 vCPUs (Intel Xeon).", "r²SCAN+U single point, 10 runs (20 atoms): from 72 s (24 k-points, spin-polarised, light settings) to 2.7 min (36 k-points, spin-polarised) on 4 vCPUs (Intel Xeon), summing to 20 min.", "r²SCAN+U single point, 21 runs: from 46 s (20 atoms, 72 k-points, spin-polarised, light settings) to 2.9 min (80 atoms, 16 k-points, spin-polarised, light settings) on 16 vCPUs (Intel Xeon), summing to 33 min.", "r²SCAN+U search for the lowest filling of the orbitals, 3 runs (20 atoms, 8 k-points, spin-polarised, light settings): 39 s to 4.3 min each on 4 vCPUs (Intel Xeon), summing to 8.3 min.", "r²SCAN+U relaxation, 8 runs (spin-polarised): from 76 s (20 atoms, 144 k-points, 2 steps) to 46 min (40 atoms, 96 k-points, 10 steps) on 16 vCPUs, summing to 1.8 h.", "r²SCAN+U relaxation (80 atoms, 48 k-points, spin-polarised, 4 steps): 25 min on 32 vCPUs (Intel Xeon).", "r²SCAN+U single point with band energies, 3 runs (20 atoms, spin-polarised): from 56 s (54 k-points, bands at 17 k-points) to 1.9 min (192 k-points, bands at 4 k-points) on 16 vCPUs (Intel Xeon), summing to 4.3 min.", "r²SCAN+U+SOC single point with band energies (20 atoms, 54 k-points, bands at 17 k-points): 5.8 min on 16 vCPUs (Intel Xeon).", "Together these used 56 vCPU-hours."]}}